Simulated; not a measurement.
{"material": "amorphous SiO₂/largely crystalline HfO₂ with an oxide layer of 50% Lu and 50% Mo", "family": "dipole layers between amorphous silica and largely crystalline hafnia", "design": {"dopant": "Lu", "codopant": "Mo", "share": 50}, "added_cations_1e14_per_cm2": {"Lu": 3.63, "Mo": 3.63}, "method": "Learned potentials made this structure. NEP89 quenched the two films, and PET-MAD relaxed them, and then, with every mass set to 25 u, melted the middle of the stack at 5000 K, held it at 3200 K for 4.5 ps, cooled it to 1400 K in 9 ps and then to 100 K, and relaxed it. r²SCAN at 500 eV (PAW, Γ point, dipole correction) then relaxed it for up to 12 steps, towards 0.12 eV/Å. Atoms tagged 0 stayed where the potentials put them, and those tagged 2 moved as one body. The undoped stacks' and crystalline oxides' values were calculated beforehand in the DFT code, with the same PAW files. A threshold shift is the vacuum step of a blank, which is the same stack with a layer of HfO₂, less this stack's.", "check_against_measurements": "This method missed its check: for six elements, differences between mean shifts were 0.32 V off, where 0.25 was allowed and predicting no change gives 0.44. That supports a large change's direction, and not its size. The other quantities are unchecked. No measured shift was compared for Lu. No measured shift was compared for Mo.", "limits": "There is no silicon channel, gate metal or fixed charge, and the layer was put at the interface by hand. The potentials have no explicit long-range electrostatics. PET-MAD's energies favour large dipoles more than r²SCAN's do, so it probably exaggerates differences between layers. The slab's free faces can set its gap. The melt's height is fixed by an assumed volume for each oxide, which the added thickness mostly repeats.", "note": "This is one small glass. Its step scatters from glass to glass by 0.6 to 1.2 V, depending on the layer, so only the mean of many is a prediction. A state's shares are as the DFT code divides it among the atoms, and another division would give other shares.", "zero_of_the_shifts": "The blank only adds HfO₂ to HfO₂, which should shift nothing, yet its vacuum step lies 0.26 ± 0.05 V from that of the stack with no layer, for an unknown cause. So the zero of these shifts is unsure by about that much, and those from the blank were mostly more negative than the measured ones. This layer's mean shift is negative from the blank and positive from the stack with no layer, so the calculation doesn't show which way it moves a threshold.", "threshold_shift_of_all_cells_V": {"mean": -0.122, "standard_error": 0.081, "cells": 127, "mean_from_the_stack_with_no_layer": 0.147}, "r2SCAN": {"vacuum_step_hafnia_less_silica_eV": -2.518, "slab_gap_eV": 0.889, "highest_filled_state_shares": {"O": 0.91, "Si": 0.04, "Hf": 0.0, "Lu": 0.05, "Mo": 0.0}, "lowest_empty_state_shares": {"O": 0.37, "Si": 0.0, "Hf": 0.05, "Lu": 0.0, "Mo": 0.58}, "threshold_shift_V": 1.252, "largest_force_left_eV_per_angstrom": 0.102, "dopants": {"Lu": {"effective_coordination_number": 5.34, "oxygen_bond_angstrom": 2.172, "share_of_its_oxygens_on_Si": 0.63, "share_of_its_oxygens_on_Hf": 0.11}, "Mo": {"effective_coordination_number": 4.31, "oxygen_bond_angstrom": 1.804, "share_of_its_oxygens_on_Si": 0.16, "share_of_its_oxygens_on_Hf": 0.47}}, "Si_O_Si_bridges": 41, "oxygens_on_one_Si": 14, "O_O_bonds": 0}, "structure_from_the_learned_potentials": {"cell_angstrom": [10.5, 10.5, 30.0], "elements": "O O Si O O O O O O Si Si O Si Si Si O O O Si O O O Si O O O Si Si O O Si O O O Si O Si O O Si O O O O O Si O Si O Si Si O O Si Si Si O O O O O Si O O O O Si Si O O O O Hf O O Hf Hf O O Hf O O O Hf O O O O O O O O O Hf O O O Hf Hf O O Hf O Hf O O Hf O Hf O Hf O O O Hf O Hf Hf O O O O O Hf Hf O Hf Hf Hf Hf O O O O O O Hf O O O O Hf O O Lu O O O O O O O Mo O Mo O O Lu O O O O O Lu O Mo O Lu Mo O", "tags": "01111011100000101111101111100001011011100010001001100011011011101101010121122121111122211211222211222111122221212111122222112112111111221122222211111111111111111111111111", "positions_angstrom": [[4.499, 5.243, 8.058], [1.752, 2.601, 9.945], [6.612, 4.925, 11.569], [0.503, 8.354, 11.184], [2.384, 8.494, 13.171], [5.368, 9.921, 7.888], [6.624, 6.536, 11.74], [8.378, 1.805, 10.642], [0.951, 5.798, 11.772], [0.792, 3.009, 8.709], [7.914, 2.068, 6.434], [8.447, 5.785, 8.568], [2.76, 0.124, 5.694], [0.438, 2.083, 5.924], [8.665, 7.153, 9.373], [2.792, 8.955, 5.281], [3.209, 5.99, 13.058], [9.714, 8.297, 8.872], [2.633, 7.198, 14.03], [9.202, 6.6, 10.78], [1.626, 6.658, 15.176], [0.823, 3.657, 5.539], [6.089, 7.637, 10.633], [5.924, 0.896, 9.905], [8.756, 9.719, 10.788], [5.971, 4.38, 13.0], [1.454, 2.547, 11.543], [3.788, 9.513, 8.082], [1.086, 4.467, 7.99], [6.609, 2.054, 5.429], [2.963, 7.455, 6.112], [7.212, 7.833, 9.501], [4.731, 3.863, 5.804], [4.095, 0.538, 11.948], [4.468, 5.477, 9.638], [4.02, 1.155, 5.276], [2.437, 5.197, 11.884], [8.031, 4.298, 15.092], [4.788, 7.021, 9.936], [8.201, 5.135, 7.111], [9.337, 1.757, 5.681], [6.716, 5.608, 6.542], [10.38, 3.019, 11.87], [8.079, 3.522, 7.139], [2.84, 0.066, 7.313], [6.01, 0.874, 8.304], [8.06, 4.243, 11.377], [5.057, 2.26, 5.962], [9.622, 5.495, 6.341], [9.154, 3.194, 10.8], [5.404, 0.096, 11.232], [3.342, 8.028, 7.589], [1.396, 0.926, 5.234], [5.08, 5.308, 6.529], [9.53, 4.048, 15.928], [10.366, 6.984, 11.817], [7.493, 1.018, 7.625], [0.722, 10.492, 9.934], [5.624, 4.544, 10.352], [1.676, 6.366, 6.128], [3.074, 5.213, 10.391], [8.294, 0.527, 11.576], [9.845, 3.403, 9.378], [4.261, 6.503, 5.731], [3.52, 9.607, 9.663], [9.731, 7.173, 13.249], [0.707, 5.04, 6.478], [10.202, 9.322, 10.075], [0.707, 1.94, 7.506], [1.518, 1.176, 12.374], [5.08, 1.998, 7.575], [5.699, 8.992, 11.342], [9.11, 4.728, 23.227], [5.587, 10.262, 21.111], [3.775, 2.688, 18.928], [3.858, 2.141, 24.332], [7.358, 2.142, 24.334], [9.186, 2.35, 20.614], [5.607, 6.09, 24.708], [2.014, 9.161, 19.286], [2.181, 10.269, 21.161], [5.659, 5.038, 21.144], [9.028, 7.619, 21.02], [8.956, 9.126, 19.529], [0.354, 8.864, 22.951], [9.111, 3.285, 24.756], [3.858, 8.863, 22.948], [7.265, 5.136, 19.108], [8.926, 1.068, 15.513], [3.862, 6.142, 22.749], [5.516, 2.32, 20.86], [1.986, 4.713, 17.766], [7.352, 8.862, 22.95], [9.103, 9.976, 23.234], [7.356, 6.143, 22.749], [9.104, 0.842, 24.707], [2.042, 4.976, 20.825], [0.207, 6.559, 20.586], [5.606, 9.98, 23.237], [7.363, 3.613, 22.941], [2.107, 3.283, 24.75], [0.523, 1.37, 20.656], [5.413, 8.509, 17.326], [5.643, 3.831, 19.505], [9.08, 5.074, 21.058], [0.359, 6.144, 22.748], [5.611, 4.73, 23.226], [5.607, 0.845, 24.713], [0.355, 7.387, 24.337], [7.233, 10.445, 19.179], [3.857, 7.388, 24.337], [9.865, 5.602, 16.187], [9.102, 8.531, 24.762], [4.027, 5.146, 19.18], [9.03, 3.899, 19.208], [2.192, 7.548, 20.635], [7.358, 6.449, 20.62], [0.357, 2.14, 24.331], [2.106, 6.088, 24.704], [3.861, 3.612, 22.939], [2.106, 0.841, 24.704], [0.354, 0.893, 22.748], [7.415, 7.911, 19.12], [7.378, 1.309, 20.633], [7.353, 7.387, 24.338], [0.754, 0.002, 15.461], [1.007, 6.649, 17.081], [2.106, 9.975, 23.232], [5.715, 9.161, 19.321], [3.804, 6.375, 20.716], [3.89, 10.133, 19.128], [7.248, 2.678, 19.093], [2.294, 2.359, 20.894], [9.117, 10.371, 21.074], [3.864, 0.893, 22.75], [2.106, 8.53, 24.76], [3.853, 1.065, 20.655], [10.347, 5.642, 18.866], [7.354, 0.893, 22.751], [0.359, 3.613, 22.937], [5.604, 8.534, 24.766], [2.11, 4.727, 23.226], [9.107, 6.09, 24.706], [5.609, 3.287, 24.752], [0.169, 1.551, 14.022], [0.184, 8.165, 19.205], [6.14, 2.191, 14.882], [5.599, 9.578, 14.708], [5.389, 7.558, 20.525], [0.034, 3.362, 14.93], [9.327, 10.277, 17.824], [9.032, 0.681, 12.999], [5.475, 8.097, 15.609], [8.252, 9.176, 15.194], [2.331, 3.83, 19.251], [2.381, 3.633, 12.3], [9.186, 3.352, 17.309], [2.371, 9.845, 11.398], [10.197, 8.148, 16.438], [0.658, 3.087, 19.249], [3.968, 7.382, 15.066], [5.233, 4.558, 15.908], [6.758, 0.502, 12.197], [8.885, 7.08, 15.038], [0.869, 0.28, 19.083], [6.285, 3.922, 14.754], [2.387, 7.857, 17.808], [7.261, 0.414, 14.32], [9.695, 9.996, 16.147], [6.715, 6.9, 15.212]]}, "structure_after_r2SCAN": {"cell_angstrom": [10.5, 10.5, 30.0], "elements": "O O Si O O O O O O Si Si O Si Si Si O O O Si O O O Si O O O Si Si O O Si O O O Si O Si O O Si O O O O O Si O Si O Si Si O O Si Si Si O O O O O Si O O O O Si Si O O O O Hf O O Hf Hf O O Hf O O O Hf O O O O O O O O O Hf O O O Hf Hf O O Hf O Hf O O Hf O Hf O Hf O O O Hf O Hf Hf O O O O O Hf Hf O Hf Hf Hf Hf O O O O O O Hf O O O O Hf O O Lu O O O O O O O Mo O Mo O O Lu O O O O O Lu O Mo O Lu Mo O", "tags": "01111011100000101111101111100001011011100010001001100011011011101101010121122121111122211211222211222111122221212111122222112112111111221122222211111111111111111111111111", "positions_angstrom": [[4.499, 5.243, 8.058], [1.81, 2.667, 9.926], [6.713, 4.992, 11.59], [0.64, 8.368, 11.242], [2.629, 8.573, 13.224], [5.368, 9.921, 7.888], [6.766, 6.601, 11.695], [8.521, 1.797, 10.709], [1.092, 5.862, 11.95], [0.792, 3.009, 8.709], [7.914, 2.068, 6.434], [8.447, 5.785, 8.568], [2.76, 0.124, 5.694], [0.438, 2.083, 5.924], [8.828, 7.133, 9.366], [2.792, 8.955, 5.281], [3.394, 6.036, 13.155], [9.906, 8.272, 8.902], [2.906, 7.299, 14.098], [9.398, 6.538, 10.753], [1.91, 6.855, 15.294], [0.823, 3.657, 5.539], [6.258, 7.699, 10.573], [6.016, 0.921, 9.913], [8.914, 9.694, 10.857], [6.183, 4.541, 13.11], [1.574, 2.644, 11.527], [3.788, 9.513, 8.082], [1.086, 4.467, 7.99], [6.609, 2.054, 5.429], [2.963, 7.455, 6.112], [7.435, 7.926, 9.516], [4.731, 3.863, 5.804], [4.256, 0.568, 11.985], [4.565, 5.543, 9.63], [4.02, 1.155, 5.276], [2.59, 5.297, 11.956], [8.313, 4.512, 15.248], [5.014, 7.07, 9.799], [8.201, 5.135, 7.111], [9.337, 1.757, 5.681], [6.716, 5.608, 6.542], [10.497, 3.113, 11.898], [8.079, 3.522, 7.139], [2.84, 0.066, 7.313], [6.01, 0.874, 8.304], [8.129, 4.244, 11.417], [5.057, 2.26, 5.962], [9.622, 5.495, 6.341], [9.238, 3.219, 10.84], [5.571, 0.136, 11.271], [3.342, 8.028, 7.589], [1.396, 0.926, 5.234], [5.08, 5.308, 6.529], [9.831, 4.25, 16.063], [10.473, 7.006, 11.86], [7.493, 1.018, 7.625], [0.815, 10.53, 9.984], [5.676, 4.593, 10.417], [1.676, 6.366, 6.128], [3.187, 5.412, 10.456], [8.475, 0.512, 11.627], [9.869, 3.417, 9.395], [4.261, 6.503, 5.731], [3.534, 9.588, 9.663], [9.763, 7.234, 13.259], [0.707, 5.04, 6.478], [10.348, 9.315, 10.105], [0.707, 1.94, 7.506], [1.662, 1.283, 12.371], [5.08, 1.998, 7.575], [5.814, 9.029, 11.301], [9.479, 5.185, 23.41], [5.956, 10.691, 21.282], [4.132, 3.081, 19.122], [4.227, 2.598, 24.515], [7.727, 2.599, 24.517], [9.524, 2.771, 20.798], [5.976, 6.548, 24.89], [2.359, 9.56, 19.402], [2.536, 10.696, 21.33], [6.029, 5.472, 21.325], [9.383, 8.039, 21.199], [9.32, 9.556, 19.709], [0.723, 9.322, 23.134], [9.48, 3.743, 24.939], [4.227, 9.321, 23.131], [7.632, 5.549, 19.287], [9.133, 1.257, 15.573], [4.231, 6.599, 22.932], [5.869, 2.749, 21.058], [2.355, 5.03, 17.942], [7.722, 9.32, 23.132], [9.472, 10.434, 23.417], [7.725, 6.601, 22.932], [9.473, 1.299, 24.89], [2.417, 5.398, 21.024], [0.565, 6.978, 20.75], [5.975, 10.438, 23.42], [7.732, 4.071, 23.124], [2.476, 3.741, 24.933], [0.868, 1.786, 20.83], [5.595, 8.695, 17.596], [6.001, 4.242, 19.694], [9.458, 5.504, 21.231], [0.728, 6.602, 22.93], [5.98, 5.187, 23.408], [5.976, 1.302, 24.896], [0.724, 7.844, 24.52], [7.587, 10.864, 19.343], [4.226, 7.845, 24.52], [10.205, 5.799, 16.304], [9.471, 8.989, 24.944], [4.382, 5.554, 19.371], [9.393, 4.288, 19.367], [2.59, 7.971, 20.762], [7.725, 6.871, 20.786], [0.726, 2.598, 24.514], [2.475, 6.546, 24.886], [4.23, 4.069, 23.122], [2.476, 1.299, 24.887], [0.723, 1.35, 22.93], [7.781, 8.332, 19.302], [7.722, 1.723, 20.806], [7.722, 7.845, 24.521], [1.0, 0.203, 15.484], [1.303, 6.95, 17.187], [2.475, 10.433, 23.415], [6.075, 9.562, 19.477], [4.183, 6.799, 20.894], [4.246, 10.532, 19.301], [7.591, 3.088, 19.278], [2.659, 2.776, 21.081], [9.481, 10.806, 21.261], [4.233, 1.35, 22.933], [2.475, 8.988, 24.943], [4.208, 1.474, 20.827], [10.711, 6.051, 19.023], [7.723, 1.351, 22.933], [0.728, 4.071, 23.12], [5.972, 8.992, 24.949], [2.479, 5.185, 23.408], [9.476, 6.548, 24.888], [5.978, 3.745, 24.935], [0.353, 1.727, 14.029], [0.538, 8.588, 19.441], [6.465, 2.349, 14.954], [5.854, 9.744, 14.989], [5.755, 7.988, 20.709], [0.28, 3.505, 15.051], [9.679, 10.514, 17.905], [9.228, 0.732, 13.042], [5.667, 8.258, 15.868], [8.572, 9.35, 15.242], [2.699, 4.232, 19.458], [2.528, 3.71, 12.277], [9.536, 3.63, 17.5], [2.499, 9.911, 11.436], [10.45, 8.358, 16.55], [1.002, 3.511, 19.487], [4.263, 7.491, 15.122], [5.52, 4.7, 15.993], [6.932, 0.482, 12.249], [9.141, 7.246, 15.154], [1.179, 0.682, 19.262], [6.585, 4.083, 14.84], [2.624, 8.248, 17.898], [7.49, 0.52, 14.38], [9.962, 10.219, 16.21], [6.988, 7.14, 15.554]]}, "run_times": ["melt and quench of 2 cells with the learned potential PET-MAD, 64 runs (170 atoms): 2,502 to 6,261 s each on 4 vCPUs (AMD EPYC, Intel Xeon).", "r²SCAN relaxation, 128 runs (170 atoms): 121 to 1,230 s each on 16 vCPUs (AMD EPYC, Intel Xeon).", "HSE06 single point, 4 runs (170 atoms): 420 to 879 s each on 16 vCPUs (AMD EPYC)."]}